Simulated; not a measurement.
{"formula": "Ba2ScRhO6", "space_group": "Fm-3m", "property": "electric field gradients and quadrupole couplings", "method": {"name": "r²SCAN", "program": "dft", "known_error": "In our tests on 74 crystals, none a known magnet or with a U, 83 quadrupole couplings lay typically 10% from the measured ones, but small ones can be far off, and in four salts with nearly degenerate d orbitals Fe's Mössbauer splittings were mostly 1.6 to 3 times too large."}, "notes": ["The gradients are for atoms at rest. Vzz is the tensor's principal value of largest size. A coupling is the size of eQVzz/h, for the isotope's tabulated quadrupole moment Q (Stone, IAEA, INDC(NDS)-0833, 2021).", "The gradients are those of the magnetic state, whose order, uneven filling of the orbitals or slight distortion can give a site a gradient or an asymmetry that the structure's symmetry forbids. Where it makes a site's atoms differ, the largest is given. An NQR line leaves out the hyperfine field of that order, which would split it.", "The remaining notes are on the crystal's structure and ground state.", "Without a U, r²SCAN can turn an insulating oxide or halide with moments into a metal.", "r²SCAN can give a metal moments that are too large, or that the real one lacks, and can choose the wrong order."], "caution": "The crystal's structure or ground state is in some doubt; see the notes after the results.", "values": {"sites": {"Ba": {"Vzz_1e21_V_per_m2": 0.0}, "Sc": {"Vzz_1e21_V_per_m2": 0.0}, "Rh": {"Vzz_1e21_V_per_m2": 0.0}, "O": {"Vzz_1e21_V_per_m2": 8.07, "asymmetry": 0.0, "Vzz_axis": "along ⟨100⟩ (along its bonds to Rh and Sc)", "isotope": "17O", "quadrupole_coupling_size_MHz": 4.99, "highest_NQR_line_MHz": 1.5}}}, "structure": {"cell": {"a": 8.126}, "sites": [["Ba", "8c", 0.25, 0.25, 0.25], ["Sc", "4a", 0, 0, 0], ["Rh", "4b", 0.5, 0.5, 0.5], ["O", "24e", 0.2579, 0, 0]], "relaxed_in": "r²SCAN", "starting_structure": "a calculated one from the Alexandria database"}, "ground_state": {"method": "r²SCAN", "program": "dft", "energy_above_hull_meV_per_atom": 0, "magnetic_order": "ferromagnetic"}, "notes_on_the_results": {"notes": ["Among the atoms of O, Vzz lies along 3 different directions.", "By Löwdin's projections, O's p orbital along the axis of Vzz holds 1.52 electrons, and the two across it 1.70 each on average. These counts move charge from anions to cations, so they compare only between sites with like neighbours, and to about 0.03 electron. In our tests an imbalance of under 0.2 electron followed the gradient poorly.", "The remaining notes are on the crystal's structure and ground state.", "The Rh ions lie on a symmetry axis and, by a rough count from the net moment, may have their d level partly filled. Uniform strains that split it led to no clearly lower state, but no run started from a Jahn–Teller distortion that alternates from ion to ion. So r²SCAN could have missed a gap that needs such a distortion, or an order of the orbitals or charges.", "The ground state leaves out spin–orbit coupling, which is strong on Rh, and can change or remove the moments, and with them the order and any gap."]}, "run_times": {"this_property": ["r²SCAN single point with electric field gradients (10 atoms, 14×14×14 k-mesh, spin-polarised): 15 s on 16 vCPUs (AMD EPYC).", "r²SCAN single point with electric field gradients (10 atoms, 11×11×11 k-mesh, spin-polarised): 28 s on 4 vCPUs (AMD EPYC).", "r²SCAN single point (10 atoms, 1,024 k-points, spin-polarised): 23 s on 4 vCPUs (AMD EPYC).", "Together these used 7.4 vCPU-minutes."]}}